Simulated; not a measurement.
{"formula": "Rb3HI2", "space_group": "P-3m1", "property": "refractive index and optical absorption", "method": {"name": "r²SCAN+rVV10 by independent particles, moved to HSE06's gap, without excitons, local fields, phonons or spin–orbit coupling", "program": "dft", "known_error": "In our tests on 54 crystals with direct gaps over 1.2 eV, it missed the refractive index measured below the gap by 3% on average, while Abbe numbers were about a quarter too high, and absorption near the edge was often only half the measured."}, "notes": ["The onsets rest on HSE06's gap, which is too narrow in such halides, and leave out excitons, which lower a real edge and so take back part of that error. In our tests on five, that gap lay from 1.5 eV under the measured edge of absorption to 0.3 above it.", "The remaining notes are on the crystal's structure and ground state.", "The gap in r²SCAN+rVV10 is typically 20 to 30% too narrow, by our tests."], "caution": "Some of these results are doubtful; see the notes after them.", "values": {"refractive_index_at_long_wavelengths": 1.69, "electronic_permittivity": 2.85, "refractive_index_at_589_nm": 1.73, "refractive_index_at_589_nm_by_polarisation": {"across c": 1.72, "along c": 1.74}, "birefringence_at_long_wavelengths": 0.017, "birefringence_at_589_nm": 0.019, "abbe_number": 24, "onset_of_direct_absorption_at_1_per_μm_eV": 4.55, "onset_above_band_gap_eV": 0.24, "onset_of_direct_absorption_at_10_per_μm_eV": 4.75, "direct_absorption_at_589_nm_per_μm": 0, "efficiency_of_an_ideal_solar_cell_0.5_μm_thick_by_direct_absorption_percent": 0.0}, "structure": {"cell": {"a": 4.853, "c": 12.091}, "sites": [["Rb", "1a", 0, 0, 0], ["Rb", "2d", "1/3", "2/3", 0.3743], ["H", "1b", 0, 0, 0.5], ["I", "2d", "1/3", "2/3", 0.8127]], "relaxed_in": "r²SCAN+rVV10", "starting_structure": "a calculated one from the Open Quantum Materials Database"}, "ground_state": {"method": "r²SCAN+rVV10", "program": "dft", "energy_above_hull_meV_per_atom": 38, "magnetic_order": "none"}, "notes_on_the_results": {"notes": ["Every transition is moved up by 0.58 eV, which makes the least direct gap 4.53 eV, as in HSE06. The band gap in HSE06 is 4.31 eV, and without phonons nothing is absorbed between the two.", "The transition across r²SCAN+rVV10's least direct gap, at A, is allowed: its Kane energy 2|p|²/m is 2.44 eV, as a mean over polarisations (0.00 across c and 7.3 along c).", "The polarisations' onsets lie close together: their spread, from where one reaches 1 per μm to where all do, is 0.04 eV.", "Up to 12 eV, the mean ε₂, smoothed by 0.1 eV, has peaks of 2.0 at 5.1 eV, 4.3 at 6.9 eV, 3.6 at 7.7 eV and 3.7 at 9.1 eV.", "Spin–orbit coupling, which is left out, narrows the least direct gap by 0.07 eV, and may move the onsets by as much."]}, "run_times": {"this_property": ["HSE06 single point with band energies (6 atoms, 36 k-points, bands at 3 k-points): 13 s on 16 vCPUs (Intel Xeon).", "r²SCAN+rVV10 single point with independent-particle optics (6 atoms, 72 k-points, 73 bands, k·p interpolation between the k-points): 18 s on 4 vCPUs (Intel Xeon).", "r²SCAN+rVV10 single point with independent-particle optics (6 atoms, 72 k-points, 1 k-point for the optics, 20 empty bands): 29 s on 4 vCPUs (Intel Xeon).", "Together these used 6.6 vCPU-minutes."]}}